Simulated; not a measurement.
{"formula": "Ra2CoF6", "space_group": "I4/mmm", "property": "electric field gradients and quadrupole couplings", "method": {"name": "r²SCAN+U (U = 2.3 eV on Co)", "program": "dft", "known_error": "In our tests on 74 crystals, none a known magnet or with a U, 83 quadrupole couplings lay typically 10% from the measured ones, but small ones can be far off, and in four salts with nearly degenerate d orbitals Fe's Mössbauer splittings were mostly 1.6 to 3 times too large."}, "notes": ["The gradients are for atoms at rest. Vzz is the tensor's principal value of largest size. A coupling is the size of eQVzz/h, for the isotope's tabulated quadrupole moment Q (Stone, IAEA, INDC(NDS)-0833, 2021). A site's number counts its element's sites in the structure's order.", "We haven't compared a gradient at Ra with measurement, so the known error doesn't cover it.", "The gradients are those of the magnetic state, whose order, uneven filling of the orbitals or slight distortion can give a site a gradient or an asymmetry that the structure's symmetry forbids. Where it makes a site's atoms differ, the largest is given. An NQR line leaves out the hyperfine field of that order, which would split it.", "The values leave out spin–orbit coupling.", "The remaining notes are on the crystal's structure and ground state.", "Nearly all the compounds of Ra from which the hull is built are copies of like elements' compounds, so a missing competing phase is likelier than usual.", "In our tests on five chlorides and bromides, the gap in r²SCAN with a U was up to 1.5 eV too narrow. We have tested no fluoride, whose gap may be several eV too narrow.", "r²SCAN+U can choose the wrong magnetic order, or give one to a crystal that really has none."], "caution": "The crystal's structure or ground state is in some doubt; see the notes after the results.", "structure": {"cell": {"a": 4.186, "c": 16.465}, "sites": [["Ra", "4e", 0, 0, 0.3516], ["Co", "2a", 0, 0, 0], ["F", "4c", 0, 0.5, 0], ["F", "4d", 0, 0.5, 0.25], ["F", "4e", 0, 0, 0.119]], "relaxed_in": "r²SCAN+U (U = 2.3 eV on Co)", "starting_structure": "a calculated one, made by putting other elements into a structure from the Materials Project or the Crystallography Open Database, with its cell estimated from like compounds, by learned potentials and a fit to DFT's volumes"}, "values": {"sites": {"Ra": {"Vzz_1e21_V_per_m2": 1.45, "asymmetry": 0.1}, "Co": {"Vzz_1e21_V_per_m2": 9.57, "asymmetry": 0.42, "Vzz_axis": "at 65° to its shortest bond (to F)", "isotope": "59Co", "quadrupole_coupling_size_MHz": 97.2, "highest_NQR_line_MHz": 20.5}, "F1": {"Vzz_1e21_V_per_m2": 7.45, "asymmetry": 0.15}, "F2": {"Vzz_1e21_V_per_m2": 1.17, "asymmetry": 0.03}, "F3": {"Vzz_1e21_V_per_m2": 3.79, "asymmetry": 0.37}}}, "ground_state": {"method": "r²SCAN+U", "program": "dft", "energy_above_hull_meV_per_atom": 0, "magnetic_order": "antiferromagnetic"}, "notes_on_the_results": {"notes": ["By Löwdin's projections, Co's d orbitals hold 7.20 electrons, and dxy + dx²−y² − (dxz + dyz)/2 − dz² is +0.31, with z along the axis of Vzz. These counts move charge from anions to cations, so they compare only between sites with like neighbours, and to about 0.03 electron. A positive imbalance makes Vzz more positive, but uneven p orbitals, which aren't counted, often outweigh it.", "The remaining notes are on the crystal's structure and ground state.", "The electrons with a U may settle in several states, and this is the lowest that a search found in this cell."]}, "run_times": {"this_property": ["r²SCAN+U single point with electric field gradients (18 atoms, 150 k-points, spin-polarised): 31 s on 16 vCPUs (Intel Xeon).", "r²SCAN+U single point (18 atoms, 150 k-points, spin-polarised): 39 s on 16 vCPUs (Intel Xeon).", "Together these used 19 vCPU-minutes."]}}